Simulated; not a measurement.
{"formula": "CsRbSe", "space_group": "Pnma", "property": "orbital make-up of the electronic states", "method": {"name": "r²SCAN+rVV10, with Löwdin's projections of the states", "program": "our DFT code", "known_error": "In our tests on 61 crystals, our DFT code and VASP agreed within 0.05 eV on a centre and 1 point on a share nine times in ten, but another choice of orbitals often changes a share by 10 to 60% of itself, and typically moves a centre by 0.1 eV, or by 0.3 for an early metal's d and 0.7 for a metal's p."}, "notes": ["Our DFT code projects the states on free atoms' orbitals, made orthogonal by Löwdin's method, and our own script averages over energy, so counts and shares are approximate.", "A shell's centre is the mean energy of the middle 80% of its filled states, over all its element's atoms, and its marks are the means around their 10% and 90% points. Its count includes its share of the bonds, so a formally empty shell has one too.", "Energies are from the valence-band top, and states are counted down to −17 eV. A shell may have gaps between its marks, so its centre is a mean and needn't be a level. Weight in a distant band can pull a mark far out, and the centre too.", "The shares of the highest filled and the lowest empty state are means over any states that are degenerate with them. Those within 0.3 eV can differ, since a flatter band nearby can outweigh that state.", "The empty d shell of Cs isn't projected on, so the other atoms' shares take in part of that weight.", "These states are calculated without spin–orbit coupling, which would split Cs 5p, Rb 4p and Se 4p.", "The remaining notes are on the crystal's structure and ground state.", "The gap in r²SCAN+rVV10 is typically 20 to 30% too narrow, by our tests."], "caution": "Some of these results are doubtful; see the notes after them.", "values": {"filled_shells": {"Cs 5p": {"electrons_per_atom": 6.0, "centre_eV": -8.52, "lower_mark_eV": -8.7, "upper_mark_eV": -8.4}, "Rb 4p": {"electrons_per_atom": 6.0, "centre_eV": -10.87, "lower_mark_eV": -11.3, "upper_mark_eV": -10.3}, "Se 4p": {"electrons_per_atom": 5.4, "centre_eV": -0.37, "lower_mark_eV": -0.7, "upper_mark_eV": -0.2}}, "shares_within_0.3_eV_of_the_valence_band_top_percent": {"Se 4p": 93, "the rest": 7}, "shares_within_0.3_eV_of_the_conduction_band_bottom_percent": {"Se 4p": 4, "the rest": 96}, "shares_of_the_highest_filled_state_percent": {"Se 4p": 96, "the rest": 4}, "shares_of_the_lowest_empty_state_percent": {"the rest": 100}}, "structure": {"cell": {"a": 8.696, "b": 5.418, "c": 10.205}, "sites": [["Cs", "4c", 0.0222, 0.25, 0.1843], ["Rb", "4c", 0.1525, 0.25, 0.5762], ["Se", "4c", 0.261, 0.25, 0.8933]], "relaxed_in": "r²SCAN+rVV10", "starting_structure": "a calculated one from the Alexandria database"}, "ground_state": {"method": "r²SCAN+rVV10", "program": "our DFT code", "energy_above_hull_meV_per_atom": 0, "magnetic_order": "none"}, "notes_on_the_results": {"notes": ["The highest energy at which Cs 5p holds most of the states is −8.31 eV, and the next band begins 7.45 eV above that. The highest energy at which Rb 4p holds most of the states is −10.76 eV, and the next band begins 0.20 eV above that.", "The rest of the states lies in shells that aren't named, such as most elements' outer s, or in no orbital, as between the atoms. At the conduction-band bottom it is so large that the named shells are a poor description. Most metals' empty p shells aren't projected on, so their neighbours' counts and shares take in part of that weight."]}, "run_times": {"this_property": ["Our DFT code, r²SCAN+rVV10 single point with density of states (12 atoms, 45 k-points, 420-point k-mesh for the density of states): 60 s on 16 vCPUs (Intel Xeon)."]}}